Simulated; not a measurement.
{"formula": "NaSr3IrO6", "space_group": "R-3c", "property": "a calculation that gave no result", "of": {"calculation": "magnetocrystalline anisotropy", "settings": {"functional": "r2SCAN", "self-consistent": false}}, "method": {"name": "magnetocrystalline anisotropy, for the crystal as relaxed in r²SCAN", "program": "dft"}, "notes": ["The remaining notes are on the crystal's structure and ground state.", "The magnetic orders were compared without spin–orbit coupling, which is strong on Ir, and can change which is lowest.", "r²SCAN can choose the wrong magnetic order, or give one to a crystal that really has none."], "caution": "The crystal's structure or ground state is in some doubt; see the notes after the results.", "structure": {"cell": {"a": 9.638, "c": 11.53}, "sites": [["Na", "6a", 0, 0, 0.25], ["Sr", "18e", 0.3581, 0, 0.25], ["Ir", "6b", 0, 0, 0], ["O", "36f", 0.0228, 0.1783, 0.3998]], "relaxed_in": "r²SCAN", "starting_structure": "a measured one from the Crystallography Open Database"}, "ground_state": {"method": "r²SCAN", "program": "dft", "energy_above_hull_meV_per_atom": 0, "magnetic_order": "antiferromagnetic", "kind_of_order_is_decided_in_this_method": false}, "notes_on_the_results": {"notes": ["The anisotropy is not settled, since second variation couldn't be solved, and self-consistent runs alone aren't made for an order of so low a symmetry. The finest k-mesh has 18 points, with a smearing of 0.05 eV.", "The remaining notes are on the crystal's structure and ground state.", "In its magnetic order, a distortion strains the crystal by up to 1.0% and shifts atoms by up to 0.05 Å, which is averaged out in the structure that is given.", "The ground state's band edges weren't searched for again with spin–orbit coupling, so its gap with that may be too wide.", "Without a U, the gap in r²SCAN of a compound with moments on an open d shell can be several times too narrow.", "By the formula's charges, its Ir has four 5d electrons, and in an octahedron spin–orbit coupling usually leaves such an ion with no moment (J = 0). So the real crystal may well have no moments on Ir, and no order of them. In our tests K₂OsBr₆ and Ba₂YIrO₆ kept their moments even with the coupling, though both are really non-magnetic (Warzanowski et al., doi:10.1103/PhysRevB.108.125120, 2023; and Hammerath et al., arXiv:1707.06027, 2017)."]}, "run_times": {"this_calculation": ["r²SCAN single point with force-theorem magnetic anisotropy, stopped by an error (88 atoms, 18 k-points, spin-polarised): 11 min on 16 vCPUs (AMD EPYC).", "r²SCAN single point (88 atoms, 18 k-points, spin-polarised): 2.1 min on 16 vCPUs (AMD EPYC).", "pymatgen, Ewald sums of magnetic dipoles: 1 s on 4 vCPUs (AMD EPYC).", "Together these used 3.6 vCPU-hours."]}}